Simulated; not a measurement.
{"formula": "Hf6CuAl2", "space_group": "P-62m", "property": "plasma frequency and Fermi velocity", "method": {"name": "r²SCAN", "program": "The DFT code and BoltzTraP2 26.3.1", "known_error": "In our tests on 28 metals, its plasma frequencies missed the measured ones by 13% in the median and were mostly too high, most of all in the magnets Fe and FeSn, at 1.7 and 2.6 times the measured."}, "notes": ["BoltzTraP2 interpolated the bands from 132 irreducible k-points. The sums over the Fermi surface are at 300 K, without spin–orbit coupling. The plasma frequency is Drude's, unscreened. All electrons are taken to have one mean free path λ, which isn't calculated. Correlations that make electrons heavier are left out."], "values": {"plasma_frequency_eV": 3.99, "rms_fermi_velocity_1e5_m_per_s": 4.11, "resistivity_times_mean_free_path_1e-16_ohm_m2": 13.3, "lowest_plasma_frequency_eV": 2.0, "highest_plasma_frequency_eV": 6.3, "resistivity_times_mean_free_path_along_best_axis_1e-16_ohm_m2": 5.54, "resistivity_times_mean_free_path_along_worst_axis_1e-16_ohm_m2": 43.8}, "structure": {"cell": {"a": 7.821, "c": 3.344}, "sites": [["Hf", "3f", 0.3978, 0, 0], ["Hf", "3g", 0.7388, 0, 0.5], ["Cu", "1a", 0, 0, 0], ["Al", "2d", "1/3", "2/3", 0.5]], "relaxed_in": "r²SCAN", "starting_structure": "a calculated one from the Open Quantum Materials Database"}, "ground_state": {"method": "r²SCAN", "program": "dft", "energy_above_hull_meV_per_atom": 13, "magnetic_order": "none"}, "notes_on_the_results": {"notes": ["The plasma frequency is 2.00 eV in the ab plane and 6.30 along c, with a root mean square of 3.99. On their own k-mesh, these sums have 0.71 states per eV and atom at the Fermi level.", "The resistivity times λ is 43.8 × 10⁻¹⁶ Ω m² in the ab plane and 5.54 along c, with a harmonic mean of 13.3."]}, "run_times": {"this_property": ["r²SCAN single point with band energies (9 atoms, 300 k-points, bands at 56 k-points): 71 s on 4 vCPUs (Intel Xeon).", "r²SCAN single point with band energies, 2 runs (9 atoms, 300 k-points): 10 s (bands at 132 k-points) and 33 s (bands at 320 k-points) on 16 vCPUs (AMD EPYC).", "BoltzTraP2, band interpolation and Boltzmann transport, 2 runs (9 atoms, 9 bands): 5 s (56 irreducible k-points) and 5 s (132 irreducible k-points) on 4 vCPUs (Intel Xeon).", "Together these used 17 vCPU-minutes."]}}